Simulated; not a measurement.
{"formula": "MgHgSeS", "space_group": "R3m", "property": "band gap under pressure", "method": {"name": "r²SCAN+rVV10, from cells of slightly less and more volume with the shape and atoms relaxed, at 0 K", "program": "dft", "known_error": "In our tests of r²SCAN on nine mostly stiff crystals without moments, the gap's dE/d ln V was on average 1.0 eV from the measured one and its dE/dP 7 meV per GPa, though a soft crystal's error per GPa can be many times that."}, "notes": ["The slopes leave out spin–orbit coupling, which can change them.", "The remaining notes are on the crystal's structure and ground state.", "Without spin–orbit coupling, a narrow gap in r²SCAN+rVV10 of a compound of Sb, Te, Hg or Tl can be too wide as well as too narrow."], "structure": {"cell": {"a": 4.172, "c": 20.421}, "sites": [["Mg", "3a", 0, 0, 0], ["Hg", "3a", 0, 0, 0.4888], ["Se", "3a", 0, 0, 0.8739], ["S", "3a", 0, 0, 0.3639]], "relaxed_in": "r²SCAN+rVV10", "starting_structure": "a calculated one from the Alexandria database"}, "values": {"gap_slope_with_pressure_meV_per_GPa": 36.9, "gap_slope_with_log_volume_eV": -2.03, "least_direct_gap_slope_with_log_volume_eV": -2.03, "hydrostatic_bulk_modulus_GPa": 55.1}, "ground_state": {"method": "r²SCAN+rVV10", "program": "dft", "energy_above_hull_meV_per_atom": 99, "band_gap_eV": 0.75, "band_gap_with_spin_orbit_eV": 0.66, "magnetic_order": "none"}, "notes_on_the_results": {"notes": ["With 2% less and more volume (steps of 0.02 in ln V), and the shape and atoms relaxed, the pressure changes by +1.15 and −1.06 GPa, which is a bulk modulus of 55.1 GPa. Each 1% of volume changes a by 0.33% and c by 0.34%.", "The r²SCAN+rVV10 gap changes by +41 meV when squeezed and by −41 meV when stretched, so dE/d ln V is −2.03 eV and dE/dP is 36.9 meV per GPa.", "The gap stays direct, so the least direct gap has nearly the same slope."]}, "run_times": {"this_property": ["r²SCAN+rVV10 relaxation in a fixed cell, 5 runs (4 atoms, 392 k-points): from 10 s (1 step) to 19 s (4 steps) on 4 vCPUs (AMD EPYC), summing to 77 s.", "r²SCAN+rVV10 single point with band energies, 3 runs (4 atoms, 256 k-points, bands at 39 k-points): 9 to 12 s each on 4 vCPUs (AMD EPYC), summing to 30 s.", "Together these used 7.1 vCPU-minutes."]}}